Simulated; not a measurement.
{"formula": "Mg2ScO2(BO3)", "space_group": "Pbam", "property": "band gap under pressure", "method": {"name": "r²SCAN, from cells of slightly less and more volume with the shape and atoms relaxed, at 0 K", "program": "dft", "known_error": "In our tests of r²SCAN on nine mostly stiff crystals without moments, the gap's dE/d ln V was on average 1.0 eV from the measured one and its dE/dP 7 meV per GPa, though a soft crystal's error per GPa can be many times that."}, "notes": ["The remaining notes are on the crystal's structure and ground state.", "The gap in r²SCAN is typically 20 to 30% too narrow, by our tests."], "structure": {"cell": {"a": 9.385, "b": 12.423, "c": 3.089}, "sites": [["Mg", "2a", 0, 0, 0], ["Mg", "2d", 0, 0.5, 0.5], ["Mg", "4g", 0.0048, 0.283, 0], ["Sc", "4h", 0.2379, 0.1184, 0.5], ["B", "4h", 0.2215, 0.8603, 0.5], ["O", "4g", 0.1026, 0.1431, 0], ["O", "4g", 0.1125, 0.5772, 0], ["O", "4h", 0.1312, 0.356, 0.5], ["O", "4h", 0.1437, 0.7651, 0.5], ["O", "4h", 0.148, 0.957, 0.5]], "relaxed_in": "r²SCAN", "starting_structure": "a guess, made by putting other elements into another crystal's structure, and relaxing or resizing it with learned potentials"}, "values": {"gap_slope_with_pressure_meV_per_GPa": 13.5, "gap_slope_with_log_volume_eV": -2.12, "least_direct_gap_slope_with_log_volume_eV": -2.09, "hydrostatic_bulk_modulus_GPa": 157}, "ground_state": {"method": "r²SCAN", "program": "dft", "energy_above_hull_meV_per_atom": 1, "band_gap_eV": 5.27, "magnetic_order": "none"}, "notes_on_the_results": {"notes": ["With 2% less and more volume (steps of 0.02 in ln V), and the shape and atoms relaxed, the pressure changes by +3.27 and −3.00 GPa, which is a bulk modulus of 157 GPa. Each 1% of volume changes a by 0.32%, b by 0.27% and c by 0.41%.", "The r²SCAN gap changes by +40 meV when squeezed and by −44 meV when stretched, so dE/d ln V is −2.12 eV and dE/dP is 13.5 meV per GPa.", "The least direct gap changes by +40 meV when squeezed and by −44 meV when stretched, so its dE/d ln V is −2.09 eV and its dE/dP is 13.4 meV per GPa."]}, "run_times": {"this_property": ["r²SCAN relaxation in a fixed cell, 6 runs (36 atoms, 108 k-points): from 14 s (2 steps) to 48 s (5 steps) on 16 vCPUs, summing to 3.1 min.", "r²SCAN single point with band energies, 3 runs (36 atoms, 24 k-points): from 12 s (bands at 35 k-points) to 21 s (bands at 38 k-points) on 16 vCPUs (Intel Xeon), summing to 49 s.", "Together these used 62 vCPU-minutes."]}}